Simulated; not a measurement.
{"molecule": "SnH2", "what": "The cross section and rate for the ionisation of tin dihydride by electrons, with its polarisability, in the gas", "formula": "H2Sn", "about": "Each species is calculated as one molecule in vacuum, in its lowest form found. Molecules are chosen to fill series, and some have never been made.", "series": ["The ions of MH2, in the gas", "The ions of SnHX, in the gas", "The ions of SnX2, in the gas", "The ions of SnHₙ, in the gas", "The ions of SnH2Meₙ, in the gas", "The ions of SnH₂₋ₙMeₙ, in the gas", "The ions of SnH2Etₙ, in the gas", "The ions of SnH₂₋ₙEtₙ, in the gas", "The ions of SnH₂₋ₙ(vinyl)ₙ, in the gas", "The ions of SnH₂₋ₙ(SiH3)ₙ, in the gas", "The ions of SnH2Fₙ, in the gas", "The ions of SnH₂₋ₙFₙ, in the gas", "The ions of SnH2Clₙ, in the gas", "The ions of SnH₂₋ₙClₙ, in the gas", "The ions of SnH2Brₙ, in the gas", "The ions of SnH₂₋ₙBrₙ, in the gas", "The ions of SnH2Iₙ, in the gas", "The ions of SnH₂₋ₙIₙ, in the gas", "The ions of SnH2(NH2)ₙ, in the gas", "The ions of SnH₂₋ₙ(NH2)ₙ, in the gas", "The ions of SnH2(NMe2)ₙ, in the gas", "The ions of SnH₂₋ₙ(NMe2)ₙ, in the gas", "The ions of SnH2(OH)ₙ, in the gas", "The ions of SnH₂₋ₙ(OH)ₙ, in the gas", "The ions of SnH2(OMe)ₙ, in the gas", "The ions of SnH₂₋ₙ(OMe)ₙ, in the gas"], "method": {"structure": "The lowest form found of the neutral, a singlet, from starts that the learned potential OrbMol-v2 proposed. It was relaxed in ωB97X-D3(BJ), in PySCF.", "cross_section": "The binary-encounter-Bethe (BEB) model of Kim and Rudd (Phys. Rev. A 50, 3954), a formula with no fitted constant, on the binding and kinetic energies of Hartree–Fock orbitals from PySCF 2.15.1. Those are in def2-TZVP. The level with the largest share (94%) of the orbital that ωB97X-D3(BJ)'s ion lacks is moved to ωB97M-V's vertical ionisation energy, as is any that lies above that, and the others keep Hartree–Fock's energies, which are often too deep. The rates depend strongly on those levels, so they're rougher than the peak. It's the total over all the ions that a collision gives, but leaves out excitation followed by autoionisation. Orbitals of like energies are listed together. Atoms beyond Ne have that basis uncontracted, and SBKJC core potentials, after Huo and Kim (Chem. Phys. Lett. 319, 576). Ionisation from those cores is left out.", "on_G₀W₀'s_levels": "The same sum, on ωB97X-D3(BJ)'s orbitals in that basis, with their binding energies from PySCF's G₀W₀ (density-fitted, by analytic continuation), and with no level moved. Each estimates a band of the photoelectron spectrum, without spin–orbit coupling, though beyond about 20 eV a real band often breaks up into satellites. Levels that DFT puts deeper than 40 eV only keep DFT's energies, and are marked so. A level's make-up is Löwdin's, in the free atoms' orbitals.", "dipole_and_polarisability": "ωB97M-V without its VV10 term, in PySCF, with all electrons in x2c-TZVPPall and diffuse functions. The polarisability is the electronic part alone, from the dipole in small static fields."}, "checks_against_measurements": ["On 13 measured peak cross sections of main-group molecules (etchants, CO2 and halides of Si, Ga, Ge and Sn), BEB on Hartree–Fock's levels is off by a mean of 1.54 Å² (20.6%), and it misses the limits that were set beforehand (20% in values, 50% in their differences, and 85% of those with the right sign). Its mean signed error is -9.8%, and its largest is 3.71 Å². Its differences between related molecules are 38% off, and 10 of the 11 that are clearly not zero have the right sign. On those 13, BEB on G₀W₀'s levels is off by 22.7%, and misses the limits too. On 7 more (alcohols, oxides of nitrogen and C2H2), which are too few to judge, the two are off by 12.5% and 20.6%, or 16.1% and 19.5% with a rough value for SiMe4.", "The rates, and the cross sections away from the peak, aren't checked.", "On 240 measured photoelectron bands up to 20 eV, of 50 small closed-shell molecules with no metal (matched in order), G₀W₀ is off by a mean of 0.24 eV (1.6%) and at most 1.0 eV, which passes the limit of 3% that was set beforehand. On 58 measured first bands of closed shells, many with heavy atoms, G₀W₀ is off by a mean of 0.15 eV (1.3%) and at most 0.5 eV, which passes the limit of 3% that was set beforehand. Radicals' aren't checked.", "On 16 measured polarisabilities (of hydrides, halides, three metallocenes and OsO4), ωB97M-V is off by a mean of 0.31 Å³ (3.6%), which passes the limit of 6% that was set beforehand, as do its trends. It had no case like this one, so this counts as unchecked."], "vertical_ionisation_energy_eV": {"ωB97M-V": 8.94, "PBE0-D3(BJ)": 8.9, "r²SCAN-D4": 8.88, "B2GP-PLYP-D3(BJ)": 8.96, "CCSD(T)": 9.02}, "Hartree–Fock_orbitals_[binding_eV,kinetic_eV,electrons]": [[8.6, 9.5, 2, "moved to the ionisation energy"], [11.2, 11.9, 2], [16.8, 7.8, 2]], "BEB_cross_section_Å²": {"10 eV": 0.329, "12 eV": 1.05, "15 eV": 2.22, "20 eV": 3.7, "30 eV": 5.24, "50 eV": 5.79, "70 eV": 5.5, "100 eV": 4.89, "200 eV": 3.41, "500 eV": 1.82, "1000 eV": 1.06}, "its_peak": {"eV": 48, "Å²": 5.79}, "BEB_rate_coefficient_for_Maxwellian_electrons_m³_per_s": {"kT = 2 eV": {"value": 4.8e-16, "with_the_methods'_highest_and_lowest_ionisation_energies": [4.6e-16, 4.9e-16]}, "kT = 3 eV": {"value": 3e-15, "with_the_methods'_highest_and_lowest_ionisation_energies": [2.9e-15, 3.1e-15]}, "kT = 5 eV": {"value": 1.5e-14, "with_the_methods'_highest_and_lowest_ionisation_energies": [1.4e-14, 1.5e-14]}, "kT = 10 eV": {"value": 5.8e-14, "with_the_methods'_highest_and_lowest_ionisation_energies": [5.7e-14, 5.8e-14]}}, "on_G₀W₀'s_levels": {"G₀W₀_levels_[binding_eV,kinetic_eV,electrons,make-up]": [[8.9, 10.0, 2, "55% Sn 5p, 23% Sn 5s"], [11.0, 12.1, 2, "62% H 1s, 35% Sn 5p"], [15.9, 7.8, 2, "62% Sn 5s, 35% H 1s"]], "BEB_cross_section_Å²": {"10 eV": 0.324, "12 eV": 1.09, "15 eV": 2.27, "20 eV": 3.86, "30 eV": 5.43, "50 eV": 5.97, "70 eV": 5.67, "100 eV": 5.03, "200 eV": 3.5, "500 eV": 1.86, "1000 eV": 1.08}, "its_peak": {"eV": 47, "Å²": 5.98}, "BEB_rate_coefficient_for_Maxwellian_electrons_m³_per_s": {"kT = 2 eV": 4.9e-16, "kT = 3 eV": 3.1e-15, "kT = 5 eV": 1.5e-14, "kT = 10 eV": 6e-14}, "agreement": "Its first level, at 8.94 eV, is within 1% of ωB97M-V's vertical ionisation energy. Its peak is 3% above that on Hartree–Fock's levels, and its rate at kT = 3 eV is 3% above theirs."}, "in_ωB97M-V": {"dipole_moment_D": 0.69, "mean_polarisability_Å³": 7.22}, "atoms_in_ωB97X-D3(BJ)_Å": "Sn 0.000 0.000 0.000; H 1.155 0.110 -1.327; H 1.062 -1.095 0.883", "run_times": ["ωB97X-D3(BJ) relaxations of a neutral species, with its vibrations, and its single points in four functionals and with spin–orbit coupling, and its ions at that structure, its Hartree–Fock orbitals and its dipole in small fields, in PySCF (3 atoms): 62 s on 4 vCPUs (AMD EPYC).", "ωB97X-D3(BJ) single points of a neutral and its cation, with the neutral's Hartree–Fock orbitals and G0W0 levels, in PySCF (3 atoms): 14 s on 4 vCPUs (Intel Xeon)."]}